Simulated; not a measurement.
{"step": "SiH2Cl2* → SiHCl2* + H*", "covered_by": "tmm*, 2 in the cell, or 2.1 a nm²", "abbreviations": {"tmm": "trimethylenemethane, C4H6"}, "face": "CsCl-type RuSi(110)", "about": "Part of a network of reactions for the thermal atomic layer deposition of RuSi on itself. The slab was cut from the crystal at rev-vdW-DF2's lattice (a = 2.931 Å), and is 6.3 Å thick, with its lowest 50% of atoms held and Ru and Si outermost. In rev-vdW-DF2 it had the lowest surface energy of 8 endings of 5 low-index faces that aren't polar, each in its smallest cell, at chemical potentials midway between those of the film's equilibria with its two neighbouring solids. In rev-vdW-DF2's tests of this slab with Cl, CO and an adatom, a finer k-mesh than the energies' moved an energy of adsorption by up to 0.03 eV (1.5%), a wider cell (where the site was the same) by 0.02 eV (1.1%), and more held layers by 0.04 eV (2.2%), where the percentages are of those energies' mean size. The film is taken to be this form of the crystal, though it may grow in another, or be amorphous.", "method": "Plane-wave PAW DFT in our DFT code. rev-vdW-DF2 made the structures and vibrations, from starts that learned potentials proposed, and r²SCAN+rVV10, optB88-vdW and RPBE are single points on those structures. optB88-vdW is close kin to rev-vdW-DF2, so their agreement shows little. RPBE has no dispersion, so it binds large fragments too weakly, to the slab and to each other. A star marks what is adsorbed. Energies are electronic, with no zero-point energy unless they say so. PET-MAD ran with D3 dispersion. The slab is Ru32Si32, with its lowest 32 atoms held, in a cell of 0.97 nm² by 22.5 Å, with a dipole correction. Its k-mesh is 2×2 shifted for structures and 3×3 for energies, which are extrapolated from a Gaussian smearing of 0.2 eV. Each energy had a search for lower electronic states. rev-vdW-DF2's also tested for a magnet, and the other methods have spin only where it found one. In a bond or a structure the slab's atoms are marked (s) and the layer's (l), and z is from the slab's highest atom under the layer alone. Atoms count as bonded within 1.22 times the sum of their covalent radii plus 0.1 Å, and hollows of different stacking aren't told apart. Wavenumbers are with the slab held still, so by the reduced mass the stretch of a bond to one of its atoms is too low, by up to about half where that atom is much the lighter. The layer is held still too, so the stretch of a heavy atom's bond to one of its light atoms can be several times too low. The layer's copies are spectators, and whatever the equation names is added to them. Every structure has that same count, which stay whole on the slab but are arranged anew, and its energy is taken against the layer alone, as its own search arranged it, which needn't be the lowest way. What is added can squeeze the spectators into the rest of a small cell, which can cost more than on a wide face at this coverage. Only a metal atom that is added, bare or in a complex, may bond to spectators, and not if one of its ligands is their like. Any other bond to one counts as another species, and so as another step. Whether such a layer would form, or last at a process's temperature, isn't tested here. Each reactant and product is at its lowest found, in a cell of its own with the whole layer. But SiH2Cl2* was sought by landing the free molecule, so a lower form may lie behind a barrier. A path may pass through such a form, and the values still count from the given one.", "the_layer_alone_in_rev-vdW-DF2": {"copies_by_their_bonds": {"C to 1 Ru (×2); C to 1 Si": 2}}, "search": "The learned potential PET-MAD began 18 scans and 40 guesses with the bonds half made, tried tops in 32 further arrangements of the spectators, and refined the lowest. DFT tried 3 of its lowest paths, and a lower one may exist. Moves between sites, of the spectators too, are taken to be faster than the step.", "known_errors": ["Against 15 barriers of small molecules on Ru, Rh, Ir and NiAl, derived from measurements (three are those of functionals that match molecular beams, one of them RPBE), the mean absolute error was 0.41 eV (46% of the mean size) in rev-vdW-DF2, 0.50 (55%) in r²SCAN+rVV10, 0.35 (39%) in optB88-vdW and 0.16 (18%) in RPBE. On average rev-vdW-DF2 put the 7 from the gas 0.56 eV (77%) too low, the 5 splittings on the surface 0.29 eV (31%) too low and the 3 recombinations 0.28 eV (22%) too high. In rev-vdW-DF2, 29 differences between them of over 0.2 eV (0.87 on average) were 58% off, and 86% had the right sign. So rev-vdW-DF2 missed our pass mark (0.2 eV and 25%, with differences under 50% off and 85% right in sign). RPBE met it. Trends between faces are barely tested. No measured case had a halogen, a precursor or a large ligand, or was on Mo or a silicide.", "That check is of clean faces. Among spectators only two values were checked, water's binding among O on Ru and CO's barrier to burning among O on Rh (with 0.44 of a layer, against the measured 0.5), and the mean absolute error was 0.18 eV (20% of the mean size) in rev-vdW-DF2, 0.33 (37%) in r²SCAN+rVV10, 0.18 (21%) in optB88-vdW and 0.27 (30%) in RPBE. These are too few for a pass.", "A lower arrangement may exist. A fragment that is no step's reactant has seldom had such a start.", "Of 161 random states and tops on covered faces, a search twice as long from another seed found one lower by over 0.1 eV for 29 (18%), by 1.12 eV at most, and only a higher one for 25. It found one for 1 of the 2 that had none.", "In 14 random cases with no spin in the narrower cells, VASP's r²SCAN+rVV10 gave the saddles' heights over their two ends within 0.008 eV of this program's on average (1.0% of their mean size), and 0.04 eV at worst."], "outcome": "The top is a saddle that was converged on DFT's forces, with a negative curvature along its mode. DFT relaxations from its two sides gave the structures before and after it. Those could stop at 0.05 eV/Å, so either may be a shelf and no true minimum.", "top_above_the_reactants_eV": {"covered": {"rev-vdW-DF2": 0.23, "r²SCAN+rVV10": 0.27, "optB88-vdW": 0.24, "RPBE": 0.22, "range": "0.05 eV, 21% of their mean size (0.04 eV without RPBE)"}, "clean": {"rev-vdW-DF2": 0.29, "r²SCAN+rVV10": 0.39, "optB88-vdW": 0.28, "RPBE": 0.33}}, "top_above_the_free_molecule_eV": {"covered": {"rev-vdW-DF2": -1.07, "r²SCAN+rVV10": -1.16, "optB88-vdW": -1.02, "RPBE": 0.23, "range": "1.39 eV, 160% of their mean size (0.14 eV without RPBE)", "signs": "differ, but only by RPBE's"}, "clean": {"rev-vdW-DF2": -1.4, "r²SCAN+rVV10": -1.51, "optB88-vdW": -1.23, "RPBE": -0.46}}, "top_above_the_products_eV": {"covered": {"rev-vdW-DF2": 0.76, "r²SCAN+rVV10": 0.82, "optB88-vdW": 0.77, "RPBE": 0.88, "range": "0.12 eV, 15% of their mean size (0.06 eV without RPBE)"}, "clean": {"rev-vdW-DF2": 0.34, "r²SCAN+rVV10": 0.39, "optB88-vdW": 0.37, "RPBE": 0.37}}, "reaction_energy_eV": {"covered": {"rev-vdW-DF2": -0.53, "r²SCAN+rVV10": -0.56, "optB88-vdW": -0.54, "RPBE": -0.66, "range": "0.13 eV, 23% of their mean size (0.03 eV without RPBE)", "signs": "agree"}, "clean": {"rev-vdW-DF2": -0.05, "r²SCAN+rVV10": 0.0, "optB88-vdW": -0.08, "RPBE": -0.04}}, "rise_of_the_top_from_the_clean_face_eV": {"rev-vdW-DF2": 0.33, "r²SCAN+rVV10": 0.35, "optB88-vdW": 0.21, "RPBE": 0.69, "range": "0.48 eV, 122% of their mean size (0.14 eV without RPBE)", "signs": "agree"}, "entrance": "PET-MAD pressed the molecule through the layer onto the slab and lifted it off in several ways, and DFT relaxed only the highest point of the lowest one or two, with the height of its centre held and springs that keep its bonds from stretching far, which can raise it. A point whose layer then moved by over 0.8 Å is passed over, so the easiest way in may be lower. It lay 4.3 Å from the slab, and at -0.34 eV against the free molecule in rev-vdW-DF2. So no clear barrier over the gas was seen, but the potential may hide one further in. The layer moved by up to 0.5 Å in that relaxation, so a point further in may lie higher.", "rates": {"about": "By transition-state theory, at kT/h over the highest in free energy of the top and the two sides, with no tunnelling, diffusion or count of equivalent paths. Where two fragments meet, a constant is per site, and is to be multiplied by both coverages. The adsorbate's atoms vibrate harmonically on a rigid slab, with imaginary modes and those under 50 cm⁻¹ raised to that, which understates the entropy of what is loosely bound. They leave out the layer's own vibrations and the entropy of its arrangements.", "°C": [200, 300, 400], "forward": {"rev-vdW-DF2_zero_point_change_to_the_top_eV": -0.06, "rev-vdW-DF2_prefactor_over_the_top_at_300_°C_per_s": "1.1e+13", "log10_rate_constant_per_s": {"rev-vdW-DF2": [11.2, 11.5, 11.8], "r²SCAN+rVV10": [10.8, 11.2, 11.6], "optB88-vdW": [11.1, 11.5, 11.8], "RPBE": [11.3, 11.7, 11.9], "range": [0.5, 0.5, 0.3], "range_without_RPBE": [0.4, 0.3, 0.2]}}, "backward": {"rev-vdW-DF2_zero_point_change_to_the_top_eV": -0.04, "rev-vdW-DF2_prefactor_over_the_top_at_300_°C_per_s": "2.2e+12", "log10_rate_constant_per_s": {"rev-vdW-DF2": [4.6, 6.0, 6.9], "r²SCAN+rVV10": [4.0, 5.4, 6.5], "optB88-vdW": [4.5, 5.9, 6.8], "RPBE": [3.4, 4.9, 6.0], "range": [1.2, 1.1, 0.9], "range_without_RPBE": [0.6, 0.6, 0.4]}}, "from_the_gas": {"about": "Of an ideal gas that is trapped at every collision, and then either leaves or takes this step, on 15 sites a nm². It assumes a free way to where the path begins, which may be a ready hole in the layer, so the real chance may be orders of magnitude lower.", "collisions_per_site_and_s_at_10_Pa": [8000.0, 7300.0, 6700.0], "log10_chance_per_collision_if_the_way_in_is_free": {"rev-vdW-DF2": [0.0, 0.0, 0.0], "r²SCAN+rVV10": [0.0, 0.0, 0.0], "optB88-vdW": [0.0, 0.0, 0.0], "RPBE": [-6.5, -6.0, -5.7], "range": [6.5, 6.0, 5.7], "range_without_RPBE": [0.0, 0.0, 0.0]}}}, "in_rev-vdW-DF2": {"apart": {"SiH2Cl2*": "Si to 2 Ru; H to 1 Ru (×2)", "SiHCl2*": "Si to 1 Ru; Cl to 1 Ru", "H*": "H to 1 Ru"}, "along_the_path": {"before": {"eV_against_the_top_on_the_structures_mesh": -0.23, "parting_Si2–H4_Å": 1.76, "bonded": "Si to 2 Ru; H to 1 Ru (×2)"}, "top": {"eV_against_the_top_on_the_structures_mesh": 0.0, "parting_Si2–H4_Å": 2.84, "bonded": "Si to 2 Ru; H to 1 Ru; H to 1 Ru and 1 Si"}, "after": {"eV_against_the_top_on_the_structures_mesh": 0.0, "parting_Si2–H4_Å": 3.04, "bonded": "Si to 2 Ru; H to 1 Ru; H to 2 Ru and 1 Si"}}, "at_the_top": {"bonds_to_the_slab_Å": {"Si2–Ru(s)": [2.36, 2.48], "H3–Ru(s)": [1.72], "H4–Ru(s)": [1.75], "H4–Si(s)": [1.82]}, "own_bonds_Å": {"Cl1–Si2": 2.11, "Si2–H3": 1.71, "Si2–Cl5": 2.12}, "bader_charge_e": -0.42, "bader_charges_e": {"Cl1": -0.74, "Si2": 1.79, "H3": -0.43, "H4": -0.31, "Cl5": -0.73}, "work_function_eV": {"the_layer_alone": 4.26, "with_it": 4.71}, "wavenumbers_cm-1": "148i 54 87 109 140 143 235 278 453 485 516 697 1110 1412 1628", "to_the_nearest_spectators_Å": ["H3–H(l) 2.20", "Cl5–H(l) 2.48"], "structure_Å": "Cl1 0.00 0.00 2.99; Si2 -1.53 0.60 1.66; H3 -2.13 -0.97 1.37; H4 0.50 2.33 0.68; Cl5 -3.06 0.97 3.08; Ru(s) -2.35 -0.66 -0.31; Ru(s) -0.86 1.79 -0.27; Si(s) 1.86 1.62 -0.30; H(l) -3.85 -1.98 2.31; H(l) -2.06 3.20 2.68"}}, "doubts": ["Some of these results are doubtful; see the notes after them."], "notes_on_the_results": {"doubts": ["SiH2Cl2*, with the layer, moves an atom of the slab by about 0.76 Å, so it doesn't simply lie on the face as that was cut.", "In rev-vdW-DF2 4 of 6 starts of SiH2Cl2* didn't stay as they were. The lowest of those became SiHCl2* + H*, 0.03 eV above the given state, which may be short-lived.", "On PET-MAD 15 of 56 starts of SiH2Cl2* broke up, so it may split where it reaches the slab, as most of those starts put it in a ready hole in the layer. Its state is only the lowest that stayed whole.", "In rev-vdW-DF2 1 of 2 starts of SiH2Cl2* on the clean face didn't stay as they were. The lowest of those became SiHCl2* + H*, 0.47 eV above the given state, which may be short-lived.", "On PET-MAD 55 of 112 starts of SiH2Cl2* on the clean face broke up, so it may split as it lands. Its state is only the lowest that stayed whole.", "The top, with the layer, moves an atom of the slab by about 0.76 Å, so it doesn't simply lie on the face as that was cut."]}, "run_times": ["a search for a fragment's layers with the learned potential PET-MAD (124 atoms): 1,858 s on 16 vCPUs (AMD EPYC).", "anneals by molecular dynamics, and relaxations with a learned potential, and not DFT (84 atoms): 142 s on one shared H100.", "relaxations with a learned potential, and not DFT (84 atoms): 1 s on one shared H100.", "rev-vdW-DF2 relaxation of a slab in our DFT code, 5 runs (84 atoms): 51 to 119 s each on 16 vCPUs (AMD EPYC).", "rev-vdW-DF2 single point on a slab in our DFT code, with a search for lower electronic states, 4 runs (84 to 89 atoms): 29 to 270 s each on 16 vCPUs (AMD EPYC, Intel Xeon).", "a search for a fragment's poses with the learned potential PET-MAD (69 atoms): 627 s on 16 vCPUs (AMD EPYC).", "a search for a step's saddles with the learned potential PET-MAD, 2 runs (69 to 89 atoms): 680 to 682 s each on 16 vCPUs (AMD EPYC).", "a search for a fragment's poses among spectators with the learned potential PET-MAD (89 atoms): 749 s on 16 vCPUs (Intel Xeon).", "rev-vdW-DF2 search for a saddle and its ends in our DFT code, with the learned potential PET-MAD choosing the steps (89 atoms): 605 s on 16 vCPUs (Intel Xeon).", "r²SCAN+rVV10 single point on a slab in our DFT code, with a search for lower electronic states, 2 runs (84 to 89 atoms): 74 to 87 s each on 16 vCPUs (AMD EPYC).", "optB88-vdW single point on a slab in our DFT code, with a search for lower electronic states, 2 runs (84 to 89 atoms): 29 to 74 s each on 16 vCPUs (AMD EPYC, Intel Xeon).", "RPBE single point on a slab in our DFT code, with a search for lower electronic states, 2 runs (84 to 89 atoms): 23 to 39 s each on 16 vCPUs (AMD EPYC, Intel Xeon).", "rev-vdW-DF2 force constants of an adsorbate by finite differences in our DFT code (89 atoms): 309 s on 16 vCPUs (AMD EPYC)."]}